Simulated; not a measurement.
{"compound": "Tl(Me)3", "formula": "C3H9Tl", "g_per_mol": 249.5, "ligands_with_charges_guessed_from_their_bond_lengths": {"Me": "[CH3-], bound by 1 C"}, "crystal": "The start is a measured structure (at 150 K, 2003, Organometallics; COD 4062000). As it's used here, it's in P4_2/n and is made of molecules, with 8 C3H9Tl in a primitive cell.", "method": "Plane-wave PAW DFT in VASP 6.6.1, at 520 eV, without spin–orbit coupling. rev-vdW-DF2 relaxed the crystal, with its cell and in its starting symmetry unless a mode at Γ proved clearly unstable, and the free molecule. r²SCAN-D4, r²SCAN+rVV10 and, in all but the dearest crystals, PBE0-D4 are single points on those structures. The compound is taken to stay this crystal and to evaporate whole: melting, other crystal forms, the loss of a ligand and decomposition weren't calculated, so a value doesn't show that it can be sublimed. Each molecule is in a cube that keeps it over 9 Å from its images, with a dipole correction. The crystal's k-mesh is 3×2×2 for its energies, in a primitive cell of 6.3×12.9×13.4 Å, and repeats over at least 10.5 Å for its relaxation. PBE0's exact exchange is cut off at 7 Å in both phases. No larger or smaller molecule was tried in the vapour. Every method shares rev-vdW-DF2's harmonic vibrations. The crystal has no thermal expansion or disorder, which overstates the entropy of sublimation and the pressure. The gas is ideal, with one conformer and any mirror image. Above its melting point the real pressure is the liquid's, which is lower. The vibrations come from finite differences, of 0.007 Å in the gas and 0.015 Å in the crystal, in a cell of 208 atoms at one k-point, with Phonopy and no dipole–dipole correction. Imaginary modes count as real, and none as under 8 cm⁻¹. By our own approximation, each group that can turn has a weak further spring, so that its entropy tends to a free rotor's and doesn't grow without limit.", "known_errors": ["In a check against measurements, rev-vdW-DF2 met our marks for enthalpies and temperatures, but missed our mark for changes between like compounds. They're mostly halides, carbonyls, cyclopentadienyls and β-diketonates, with no amide or alkoxide. Some vibrations, single points and gases' shapes were redone after its first scores.", "On 69 measured crystals the enthalpy's mean error was 13% in rev-vdW-DF2, 13% in r²SCAN-D4, 19% in r²SCAN+rVV10 and 11% in PBE0-D4, with biases of +8%, +3%, +17% and +3%. Part of that is the measurements', as two of one compound differ by 13% on average, in the 39 that have several. In rev-vdW-DF2 the change between 92 like pairs was off by 14 kJ/mol (81% of its mean size), with the right sign in 40 of the 53 changes of 10 kJ/mol or more.", "On 29, the kelvins at which a measured pressure is reached were off by 8%, 12%, 8% and 12%, in that order of methods, and the pressures by a mean 1.0, 1.6, 1.0 and 1.7 powers of ten. For the 16 metal-organics, hypothetical packings included, log10 of the calculated pressure over the measured one averaged +1.2, +1.9, +0.1 and +2.4, and 9 M(acac)3's entropies of sublimation were 12 to 20% too high, which r²SCAN+rVV10's high enthalpies offset.", "Hypothetical packings were off by 24% in 25 enthalpies and 15% in 6 temperatures, in rev-vdW-DF2. The worst temperature, ZrBr4's, was off by -44%.", "A second DFT program, our DFT code, repeated 44 early crystals' static energies on the same structures. It differed by a mean 1.5% in r²SCAN+rVV10, but was always lower in rev-vdW-DF2: by 4 to 7% for compounds with carbon, and by up to 18% for halides.", "In small crystals, 680 eV (six tested) or finer grids (five) moved the static energies by 0.6% at most. Another 3 Å on the least vacuum and the mesh's least repeat (eleven) moved them by up to 0.3%, or 2% in SbI3. A larger cell for the vibrations moved six crystals' entropies by up to 1.6%, and their lowest optical modes by up to 7%, but in 39 whose first cell had forces of over 0.04 eV/Å it moved the entropy by up to 6%, and in 17 of those a low mode by 10 to 58%. ", "For a random 30 early molecules of over 35 atoms, a longer search of the gas's shapes, from another seed, gained at most 0.6 kJ/mol (0.3% of the static energy). "], "spin": {"net_unpaired_electrons": "0", "about": "No other spin of the crystal's own molecule was calculated."}, "sublimation": [{"change": "Tl(Me)3, crystal → Tl(Me)3, gas", "static_energy_kJ_per_mol": {"rev-vdW-DF2": 65.6, "r²SCAN-D4": 68.9, "r²SCAN+rVV10": 75.1, "PBE0-D4": 66.8, "range": "9.5 kJ/mol, 14% of their mean size"}, "enthalpy_at_298_K_kJ_per_mol": {"rev-vdW-DF2": 57.9, "r²SCAN-D4": 61.2, "r²SCAN+rVV10": 67.5, "PBE0-D4": 59.1, "range": "9.6 kJ/mol, 16% of their mean size"}, "entropy_at_298_K_and_1_bar_J_per_mol_K": 182, "zero_point_change_kJ_per_mol": -5.1}], "vapour_pressure_over_the_crystal": {"°C": [-75, -25, 25], "log10_Pa": {"r²SCAN-D4": [-1.7, 1.6, 3.8], "r²SCAN+rVV10": [-3.4, 0.3, 2.7], "PBE0-D4": [-1.2, 2.0, 4.1]}, "K_at_which_it_is_133_Pa_(1_Torr)": {"rev-vdW-DF2": 245, "r²SCAN-D4": 259, "r²SCAN+rVV10": 285, "PBE0-D4": 250, "range": "40 K, 15% of their mean size"}}, "parts_of_the_first_static_energy_kJ_per_mol": {"parting_the_rigid_molecules_in_rev-vdW-DF2": 68.3, "their_relaxing_in_the_gas_in_rev-vdW-DF2": -2.7, "the_D4_term_of_r²SCAN-D4": 28.0, "the_D4_term_of_PBE0-D4": 57.2}, "in_rev-vdW-DF2": {"mean_bonds_Å": {"measured": {"Tl–C": 2.207}, "relaxed_crystal": {"Tl–C": 2.255}, "gas": {"Tl–C": 2.246}}, "crystal": {"stability": "In its first symmetry it had an imaginary mode at Γ, so it was pushed along that and relaxed again. That lowered it by 0.7 kJ/mol, and every value is of this lower form, of which the measured one may be an average.", "density_g_per_cm3": 3.048, "short_contacts_between_molecules_Å": {"C···H": 2.63, "H···H": 2.26, "C···C": 3.62, "Tl···C": 3.16}, "lowest_optical_modes_at_Γ_cm-1": "13i 13 19 23 24 25 26 29 29 30 30 31", "space_group": "P-1", "hall_symbol": "-P 1", "cell_Å_and_degrees": [6.28, 12.937, 13.384, 89.396, 89.865, 89.972], "fractional_sites": "Tl 0.5727 0.2940 0.9939; Tl 0.5725 0.2060 0.5065; Tl 0.0752 0.0162 0.7914; Tl 0.0738 0.4848 0.7089; C 0.2566 0.3402 0.0554; C 0.7464 0.1553 0.0598; C 0.7637 0.3679 0.8689; C 0.2576 0.1600 0.4444; C 0.7481 0.3443 0.4406; C 0.7621 0.1317 0.6314; C 0.7627 0.9632 0.8533; C 0.2680 0.1510 0.8490; C 0.2437 0.9351 0.6642; C 0.7617 0.5387 0.6479; C 0.2668 0.3499 0.6508; C 0.2441 0.5649 0.8358; H 0.2697 0.3426 0.1372; H 0.1400 0.2814 0.0338; H 0.2107 0.4165 0.0260; H 0.6270 0.0966 0.0802; H 0.8290 0.1845 0.1262; H 0.8610 0.1257 0.0050; H 0.9249 0.3794 0.8988; H 0.6918 0.4415 0.8458; H 0.7669 0.3131 0.8066; H 0.2659 0.1674 0.3626; H 0.1370 0.2131 0.4738; H 0.2208 0.0799 0.4660; H 0.6293 0.4032 0.4202; H 0.8310 0.3148 0.3742; H 0.8627 0.3736 0.4952; H 0.7934 0.1918 0.6871; H 0.9120 0.1056 0.5972; H 0.6744 0.0667 0.6647; H 0.6466 0.0263 0.8459; H 0.7857 0.9431 0.9324; H 0.7098 0.8951 0.8118; H 0.1658 0.2193 0.8575; H 0.3976 0.1666 0.7957; H 0.3309 0.1254 0.9218; H 0.3496 0.8775 0.6991; H 0.3363 0.9925 0.6215; H 0.1215 0.8982 0.6182; H 0.7797 0.5502 0.5670; H 0.7185 0.6119 0.6836; H 0.6408 0.4795 0.6635; H 0.1653 0.2814 0.6433; H 0.3972 0.3350 0.7035; H 0.3285 0.3751 0.5775; H 0.3429 0.6255 0.8009; H 0.3440 0.5079 0.8751; H 0.1222 0.5979 0.8850"}, "gas": {"Tl(Me)3": {"search": "The learned potential OrbMol-v2 relaxed 16 shaken starts, with any groups turned, and no other isomer tried. DFT relaxed the shape that it has in the crystal's start, and the potential's lowest. They ended within 0.3 kJ/mol.", "ligand_atoms_at_bonding_distance": "Tl has 3 C", "dipole_D": 0.01, "symmetry_within_0.3_Å_with_its_nearly_free_rotors_taken_as_round": {"symmetry_number": 6}, "structure_Å": "Tl 0.000 0.002 -0.001; C 0.891 -1.857 0.892; C 1.064 1.059 -1.671; C -1.954 0.774 0.793; H 1.950 -1.941 0.622; H 0.339 -2.721 0.497; H 0.776 -1.827 1.983; H 1.041 0.411 -2.558; H 2.109 1.227 -1.379; H 0.574 2.014 -1.895; H -2.457 1.381 0.031; H -1.737 1.396 1.672; H -2.589 -0.068 1.095"}}}, "doubts": ["Some of these results are doubtful; see the notes after them."], "notes_on_the_results": {"doubts": ["Free Tl(Me)3 has 2 modes under 15 cm⁻¹ in size. Unless it's only a group's turning, such a mode swings too far in the harmonic model, and each may overstate the pressure two to four times."]}, "run_times": ["r²SCAN single point on a molecule, to choose its spin, in VASP (13 atoms): 64 s on 16 vCPUs (AMD EPYC).", "rev-vdW-DF2 relaxation of a crystal and its cell in VASP, 2 runs (104 atoms): 679 to 916 s each on 16 vCPUs (AMD EPYC, Intel Xeon).", "rev-vdW-DF2 force constants of a crystal by finite differences in VASP, 9 runs (208 atoms): 1,937 to 3,558 s each on 32 vCPUs (AMD EPYC, Intel Xeon).", "phonons and free energies from the force constants, in Phonopy, 2 runs (104 atoms): 4 to 5 s each on 4 vCPUs (AMD EPYC).", "single points on a crystal, up to r²SCAN+rVV10, in VASP (104 atoms): 712 s on 16 vCPUs (AMD EPYC).", "single points on a crystal, up to PBE0, in VASP (104 atoms): 4,692 s on 32 vCPUs (Intel Xeon).", "rev-vdW-DF2 single point on a molecule in its crystal's shape, in VASP, 4 runs (13 atoms): 53 to 79 s each on 16 vCPUs (AMD EPYC).", "a search of a molecule's shapes, with the learned potential OrbMol-v2 (13 atoms): 14 s on 8 vCPUs (AMD EPYC).", "rev-vdW-DF2 relaxation of a molecule in VASP, 2 runs (13 atoms): 139 to 248 s each on 16 vCPUs (AMD EPYC, Intel Xeon).", "rev-vdW-DF2 force constants of a molecule by finite differences in VASP (13 atoms): 2,030 s on 16 vCPUs (Intel Xeon).", "single points on a molecule, up to r²SCAN+rVV10, in VASP (13 atoms): 149 s on 16 vCPUs (AMD EPYC).", "single points on a molecule, up to PBE0, in VASP (13 atoms): 59 s on 16 vCPUs (AMD EPYC)."]}